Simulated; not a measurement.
{"material": "amorphous SiO₂/largely crystalline HfO₂ with an oxide layer of 50% Ca and 50% Pb", "family": "dipole layers between amorphous silica and largely crystalline hafnia", "design": {"dopant": "Ca", "codopant": "Pb", "share": 50}, "added_cations_1e14_per_cm2": {"Ca": 3.63, "Pb": 3.63}, "method": "Learned potentials made this structure. NEP89 quenched the two films, and PET-MAD relaxed them, and then, with every mass set to 25 u, melted the middle of the stack at 5000 K, held it at 3200 K for 4.5 ps, cooled it to 1400 K in 9 ps and then to 100 K, and relaxed it. r²SCAN at 500 eV (PAW, Γ point, dipole correction) then relaxed it for up to 12 steps, towards 0.12 eV/Å. Atoms tagged 0 stayed where the potentials put them, and those tagged 2 moved as one body. The undoped stacks' and crystalline oxides' values were calculated beforehand in the DFT code, with the same PAW files. A threshold shift is the vacuum step of a blank, which is the same stack with a layer of HfO₂, less this stack's.", "check_against_measurements": "This method missed its check: for six elements, differences between mean shifts were 0.32 V off, where 0.25 was allowed and predicting no change gives 0.44. That supports a large change's direction, and not its size. The other quantities are unchecked. No measured shift was compared for Ca. No measured shift was compared for Pb.", "limits": "There is no silicon channel, gate metal or fixed charge, and the layer was put at the interface by hand. The potentials have no explicit long-range electrostatics. PET-MAD's energies favour large dipoles more than r²SCAN's do, so it probably exaggerates differences between layers. The slab's free faces can set its gap. The melt's height is fixed by an assumed volume for each oxide, which the added thickness mostly repeats.", "note": "This is one small glass. Its step scatters from glass to glass by 0.6 to 1.2 V, depending on the layer, so only the mean of many is a prediction. A state's shares are as the DFT code divides it among the atoms, and another division would give other shares.", "zero_of_the_shifts": "The blank only adds HfO₂ to HfO₂, which should shift nothing, yet its vacuum step lies 0.26 ± 0.05 V from that of the stack with no layer, for an unknown cause. So the zero of these shifts is unsure by about that much, and those from the blank were mostly more negative than the measured ones.", "threshold_shift_of_all_cells_V": {"mean": -0.841, "standard_error": 0.073, "cells": 128, "mean_from_the_stack_with_no_layer": -0.576}, "r2SCAN": {"vacuum_step_hafnia_less_silica_eV": -1.198, "slab_gap_eV": 4.018, "highest_filled_state_shares": {"O": 0.8, "Si": 0.01, "Hf": 0.03, "Ca": 0.02, "Pb": 0.15}, "lowest_empty_state_shares": {"O": 0.4, "Si": 0.0, "Hf": 0.59, "Ca": 0.0, "Pb": 0.01}, "threshold_shift_V": -0.442, "largest_force_left_eV_per_angstrom": 0.155, "dopants": {"Ca": {"effective_coordination_number": 5.02, "oxygen_bond_angstrom": 2.388, "share_of_its_oxygens_on_Si": 0.25, "share_of_its_oxygens_on_Hf": 0.75}, "Pb": {"effective_coordination_number": 3.33, "oxygen_bond_angstrom": 2.377, "share_of_its_oxygens_on_Si": 0.33, "share_of_its_oxygens_on_Hf": 0.83}}, "Si_O_Si_bridges": 46, "oxygens_on_one_Si": 5, "O_O_bonds": 0}, "HSE06_on_that_structure": {"vacuum_step_hafnia_less_silica_eV": -1.302, "slab_gap_eV": 4.859}, "structure_from_the_learned_potentials": {"cell_angstrom": [10.5, 10.5, 29.0], "elements": "O O Si O Si O Si O O O O Si O Si O O Si O O O O O O Si O O O O Si O O O Si Si Si O O Si O O Si O Si O O Si Si O O Si O Si Si O Si Si O O O O O O O O O O O Si O O Si Si O O Hf Hf O O O Hf Hf O O O O Hf Hf O Hf O Hf Hf O O O O O O O Hf Hf O O O O O O O O O Hf Hf O O O Hf Hf O O Hf O Hf O O O O Hf O Hf Hf O Hf Hf O O O O O Hf O Hf O O O Ca Pb Pb Ca O O O Pb O O Ca O Pb O Ca O", "tags": "0000110011101101010100000011000010000101101100111010111101000110010010101112212211121221222121112122111121111221121212222122211122211222121212211111111111111111", "positions_angstrom": [[2.664, 7.051, 7.421], [5.564, 3.476, 7.893], [6.219, 0.589, 6.923], [2.446, 10.055, 8.833], [5.047, 3.962, 11.872], [8.351, 10.272, 10.261], [6.163, 3.412, 6.392], [1.375, 8.033, 5.389], [7.99, 2.412, 10.187], [6.736, 6.607, 9.975], [6.744, 3.995, 12.009], [8.824, 4.387, 7.21], [4.921, 5.638, 11.642], [5.914, 1.079, 12.084], [7.292, 1.156, 8.035], [9.328, 6.803, 9.653], [5.41, 6.345, 5.899], [4.16, 7.188, 9.727], [6.736, 7.254, 5.59], [0.348, 10.247, 9.963], [0.376, 8.959, 7.64], [8.032, 5.595, 7.89], [9.531, 3.603, 8.451], [0.558, 3.048, 8.473], [3.46, 4.846, 8.471], [6.916, 9.828, 6.188], [4.328, 4.266, 13.425], [6.006, 0.746, 10.473], [0.179, 8.973, 6.042], [4.008, 6.889, 5.205], [3.392, 2.081, 8.493], [5.607, 4.732, 5.575], [0.418, 4.096, 11.489], [7.649, 8.38, 6.38], [3.836, 6.4, 8.348], [9.908, 4.815, 6.07], [5.872, 1.86, 5.926], [9.743, 10.013, 11.093], [5.21, 6.528, 7.497], [1.233, 7.81, 9.881], [7.953, 2.94, 11.717], [7.77, 8.082, 7.991], [5.377, 6.905, 10.801], [5.391, 10.364, 12.979], [9.162, 8.438, 5.743], [3.307, 0.58, 7.87], [7.91, 6.792, 8.923], [10.057, 0.369, 12.38], [9.418, 3.606, 11.997], [0.934, 4.253, 5.964], [9.86, 8.387, 11.618], [4.21, 3.451, 8.757], [7.42, 0.982, 9.669], [4.81, 2.237, 12.33], [1.123, 9.202, 9.032], [5.62, 8.763, 13.322], [0.987, 2.714, 5.343], [4.562, 3.531, 10.334], [1.383, 4.032, 7.494], [1.86, 5.415, 5.331], [4.829, 0.07, 7.619], [0.899, 3.283, 10.094], [7.409, 1.618, 12.572], [2.594, 0.757, 6.416], [7.766, 3.491, 6.411], [5.484, 8.185, 17.713], [0.278, 0.039, 5.535], [2.464, 6.873, 5.801], [4.022, 5.741, 15.648], [0.528, 1.597, 7.724], [10.474, 7.154, 10.69], [1.073, 1.298, 6.194], [1.999, 3.634, 15.634], [7.555, 10.026, 19.97], [8.031, 1.465, 19.795], [2.393, 8.68, 23.375], [0.923, 8.683, 21.981], [0.137, 9.113, 15.504], [8.894, 8.691, 21.774], [2.395, 1.678, 23.374], [6.101, 8.465, 19.571], [10.126, 0.169, 20.176], [7.571, 3.833, 19.297], [1.247, 10.431, 23.795], [9.274, 1.668, 18.262], [2.394, 5.176, 23.372], [10.311, 3.429, 22.259], [10.155, 3.433, 20.154], [7.648, 5.182, 23.359], [3.692, 6.929, 23.744], [5.057, 6.93, 22.269], [0.727, 1.817, 19.335], [3.691, 10.429, 23.75], [6.27, 1.603, 18.847], [6.831, 3.837, 16.388], [10.222, 6.939, 20.169], [8.894, 1.68, 21.777], [8.644, 0.556, 15.649], [0.926, 5.179, 21.976], [5.055, 10.43, 22.271], [8.972, 5.321, 19.567], [4.892, 7.031, 20.197], [2.307, 3.198, 19.384], [1.482, 6.519, 14.695], [3.64, 8.684, 21.788], [2.522, 6.422, 18.744], [9.669, 5.292, 17.736], [2.686, 8.246, 16.874], [0.308, 8.88, 18.344], [6.169, 8.681, 21.975], [5.058, 3.429, 22.268], [2.606, 1.928, 16.293], [4.829, 3.376, 20.154], [6.172, 1.678, 21.982], [1.009, 1.315, 17.28], [10.313, 6.93, 22.257], [9.198, 8.705, 19.553], [8.944, 6.934, 23.727], [6.501, 10.428, 23.793], [7.646, 8.682, 23.36], [8.897, 5.182, 21.774], [3.343, 4.88, 19.718], [1.247, 3.43, 23.795], [8.943, 10.433, 23.737], [3.643, 1.677, 21.788], [2.318, 0.532, 19.502], [4.067, 1.484, 19.574], [8.381, 9.242, 17.662], [7.649, 1.679, 23.364], [10.309, 10.433, 22.262], [3.692, 3.426, 23.744], [5.97, 3.501, 18.132], [3.994, 6.901, 17.307], [6.172, 5.182, 21.974], [6.502, 3.434, 23.79], [1.25, 6.928, 23.79], [7.74, 7.175, 19.514], [8.942, 3.432, 23.73], [2.556, 4.985, 14.337], [3.643, 5.176, 21.788], [9.98, 10.282, 16.92], [0.925, 1.681, 21.979], [6.503, 6.932, 23.788], [4.876, 10.207, 20.122], [0.627, 7.08, 16.876], [6.657, 10.065, 16.256], [2.39, 1.506, 12.542], [2.34, 8.778, 14.764], [4.164, 2.113, 17.556], [4.386, 8.178, 14.126], [4.674, 5.048, 18.212], [9.099, 3.405, 16.443], [1.524, 3.79, 12.665], [0.412, 5.743, 11.364], [9.072, 9.643, 13.938], [5.736, 8.105, 11.816], [5.966, 5.415, 14.585], [6.999, 8.72, 14.203], [2.249, 8.723, 19.634], [2.659, 0.811, 14.691]]}, "structure_after_r2SCAN": {"cell_angstrom": [10.5, 10.5, 29.0], "elements": "O O Si O Si O Si O O O O Si O Si O O Si O O O O O O Si O O O O Si O O O Si Si Si O O Si O O Si O Si O O Si Si O O Si O Si Si O Si Si O O O O O O O O O O O Si O O Si Si O O Hf Hf O O O Hf Hf O O O O Hf Hf O Hf O Hf Hf O O O O O O O Hf Hf O O O O O O O O O Hf Hf O O O Hf Hf O O Hf O Hf O O O O Hf O Hf Hf O Hf Hf O O O O O Hf O Hf O O O Ca Pb Pb Ca O O O Pb O O Ca O Pb O Ca O", "tags": "0000110011101101010100000011000010000101101100111010111101000110010010101112212211121221222121112122111121111221121212222122211122211222121212211111111111111111", "positions_angstrom": [[2.664, 7.051, 7.421], [5.564, 3.476, 7.893], [6.219, 0.589, 6.923], [2.446, 10.055, 8.833], [4.973, 3.904, 11.874], [8.344, 10.281, 10.265], [6.163, 3.412, 6.392], [1.375, 8.033, 5.389], [7.916, 2.431, 10.155], [6.699, 6.621, 9.968], [6.684, 3.992, 12.032], [8.824, 4.387, 7.21], [4.885, 5.593, 11.607], [5.892, 1.07, 12.082], [7.292, 1.156, 8.035], [9.298, 6.773, 9.654], [5.41, 6.345, 5.899], [4.107, 7.187, 9.715], [6.736, 7.254, 5.59], [0.361, 10.248, 9.992], [0.376, 8.959, 7.64], [8.032, 5.595, 7.89], [9.531, 3.603, 8.451], [0.558, 3.048, 8.473], [3.46, 4.846, 8.471], [6.916, 9.828, 6.188], [4.145, 4.228, 13.352], [5.986, 0.705, 10.471], [0.179, 8.973, 6.042], [4.008, 6.889, 5.205], [3.392, 2.081, 8.493], [5.607, 4.732, 5.575], [0.353, 4.068, 11.442], [7.649, 8.38, 6.38], [3.836, 6.4, 8.348], [9.908, 4.815, 6.07], [5.872, 1.86, 5.926], [9.723, 9.982, 11.077], [5.21, 6.528, 7.497], [1.208, 7.81, 9.878], [7.882, 2.959, 11.685], [7.77, 8.082, 7.991], [5.313, 6.866, 10.779], [5.554, 10.32, 13.014], [9.162, 8.438, 5.743], [3.307, 0.58, 7.87], [7.881, 6.786, 8.922], [10.026, 0.297, 12.414], [9.347, 3.622, 11.925], [0.934, 4.253, 5.964], [9.811, 8.365, 11.582], [4.21, 3.451, 8.757], [7.384, 0.981, 9.668], [4.814, 2.211, 12.332], [1.123, 9.202, 9.031], [5.241, 8.701, 13.22], [0.987, 2.714, 5.343], [4.548, 3.493, 10.322], [1.383, 4.032, 7.494], [1.86, 5.415, 5.331], [4.829, 0.07, 7.619], [0.879, 3.248, 10.081], [7.417, 1.606, 12.53], [2.594, 0.757, 6.416], [7.766, 3.491, 6.411], [4.871, 7.76, 17.494], [0.278, 0.039, 5.535], [2.464, 6.873, 5.801], [3.683, 5.645, 15.528], [0.528, 1.597, 7.724], [10.455, 7.127, 10.67], [1.073, 1.298, 6.194], [1.634, 3.391, 15.538], [6.743, 9.454, 19.643], [7.207, 0.939, 19.522], [1.48, 8.084, 23.102], [0.009, 8.088, 21.708], [-0.492, 8.7, 15.189], [7.98, 8.096, 21.501], [1.482, 1.083, 23.101], [5.33, 7.938, 19.384], [9.27, -0.423, 19.892], [6.725, 3.221, 19.085], [0.334, 9.836, 23.522], [8.453, 1.113, 17.997], [1.481, 4.581, 23.099], [9.397, 2.834, 21.986], [9.279, 2.826, 19.897], [6.734, 4.586, 23.086], [2.779, 6.333, 23.471], [4.144, 6.335, 21.996], [-0.119, 1.255, 19.082], [2.778, 9.834, 23.476], [5.439, 1.009, 18.613], [6.078, 3.205, 16.187], [9.36, 6.339, 19.899], [7.98, 1.085, 21.504], [8.043, 0.184, 15.457], [0.012, 4.583, 21.703], [4.142, 9.835, 21.998], [8.129, 4.747, 19.257], [3.949, 6.503, 19.796], [1.437, 2.632, 19.051], [1.107, 6.163, 14.597], [2.726, 8.089, 21.516], [1.625, 5.78, 18.444], [8.856, 4.718, 17.475], [2.078, 7.826, 16.895], [-0.426, 8.288, 18.092], [5.256, 8.086, 21.702], [4.145, 2.834, 21.995], [1.839, 1.58, 16.139], [3.953, 2.786, 19.899], [5.258, 1.083, 21.709], [0.209, 0.864, 17.024], [9.399, 6.335, 21.984], [8.412, 8.13, 19.244], [8.031, 6.338, 23.454], [5.588, 9.833, 23.52], [6.733, 8.086, 23.087], [7.984, 4.587, 21.501], [2.459, 4.29, 19.426], [0.334, 2.835, 23.522], [8.029, 9.838, 23.464], [2.73, 1.082, 21.515], [1.48, -0.022, 19.221], [3.237, 0.894, 19.326], [7.71, 8.684, 17.346], [6.736, 1.084, 23.091], [9.396, 9.838, 21.988], [2.778, 2.83, 23.471], [5.138, 2.902, 17.893], [3.371, 6.449, 17.32], [5.258, 4.586, 21.701], [5.589, 2.838, 23.517], [0.336, 6.332, 23.517], [6.905, 6.602, 19.238], [8.029, 2.836, 23.457], [2.289, 4.717, 14.248], [2.73, 4.581, 21.515], [9.34, 9.722, 16.673], [0.012, 1.086, 21.706], [5.59, 6.337, 23.515], [4.017, 9.618, 19.875], [0.027, 6.421, 16.725], [5.979, 9.622, 16.15], [1.814, 1.137, 12.432], [1.808, 8.412, 14.718], [3.402, 1.552, 17.341], [3.784, 8.422, 13.742], [3.832, 4.439, 17.954], [8.305, 2.634, 16.106], [1.379, 3.629, 12.619], [0.416, 5.714, 11.328], [8.46, 9.435, 13.684], [5.572, 8.128, 11.729], [5.726, 5.172, 14.711], [6.452, 8.286, 14.252], [1.513, 8.186, 19.34], [1.961, 0.491, 14.554]]}, "run_times": ["melt and quench of 2 cells with the learned potential PET-MAD, 64 runs (160 atoms): 2,418 to 5,605 s each on 4 vCPUs (AMD EPYC, Intel Xeon).", "r²SCAN relaxation, 128 runs (160 atoms): 101 to 1,026 s each on 16 vCPUs (AMD EPYC, Intel Xeon).", "HSE06 single point, 4 runs (160 atoms): 413 to 654 s each on 16 vCPUs (AMD EPYC)."]}